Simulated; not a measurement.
{"material": "amorphous SiO₂/largely crystalline HfO₂ with an oxide layer of Gd, at 10.9×10¹⁴ cations/cm²", "family": "thinner and thicker dipole layers between amorphous silica and largely crystalline hafnia", "design": {"dopant": "Gd", "codopant": null, "share": 50, "cations": 12}, "added_cations_1e14_per_cm2": {"Gd": 10.88}, "method": "Learned potentials made this structure. NEP89 quenched the two films, and PET-MAD relaxed them, and then, with every mass set to 25 u, melted the middle of the stack at 5000 K, held it at 3200 K for 4.5 ps, cooled it to 1400 K in 9 ps and then to 100 K, and relaxed it. r²SCAN in VASP at 420 eV (PAW, Γ point, dipole correction) then relaxed it for up to 12 steps, towards 0.12 eV/Å. Atoms tagged 0 stayed where the potentials put them, and those tagged 2 moved as one body. A threshold shift is the vacuum step of a blank, which is the same stack with a layer of HfO₂, less this stack's. The learned potential is poor for open 4f shells, so it melted Y in place of Gd, and only the DFT relaxation tells the two apart. There Gd is trivalent, with its 4f electrons held in the core, so their levels are left out of the gap. Our DFT code has no PAW file of Eu, Gd or Yb with 4f in the core, so VASP calculated these cells. The undoped ones are our DFT code's. The blank's layer has as many cations as this one. What HSE06 adds to the blank is taken from a blank with eight. No cell was tested for whether bonds still join the silica to the hafnia.", "check_against_measurements": "At this dose the method failed its check. With La, Al and Y, mean shifts from the blank were 0.37 V off, where predicting no shift gives 0.29, though the three came out in the measured order. From the stack with no layer, which wasn't the check's zero, they were 0.20 V off. The measured values were interpolated or scaled from other doses, and the other elements and quantities are unchecked at this one. Measured with Gd alone, in other stacks: about −0.35 V from a cap of unknown dose, though +0.11 V without the gate's silicon overlayer (Caraveo-Frescas et al., Applied Physics Letters, 2012).", "limits": "There is no silicon channel, gate metal or fixed charge, and the layer was put at the interface by hand. The potentials have no explicit long-range electrostatics. PET-MAD's energies favour large dipoles more than r²SCAN's do, so it probably exaggerates differences between layers. The slab's free faces can set its gap. The melt's height is fixed by an assumed volume for each oxide, which the added thickness mostly repeats.", "note": "This is one small glass. Its step scatters from glass to glass by 0.6 to 1.2 V, depending on the layer, so only the mean of many is a prediction. A state's shares are of its weight inside VASP's PAW spheres, and another division would give other shares.", "zero_of_the_shifts": "The blank only adds HfO₂ to HfO₂, which should shift nothing, yet its vacuum step lies 0.41 ± 0.05 V from that of the stack with no layer, for an unknown cause. So the zero of these shifts is unsure by about that much, and those from the blank were mostly more negative than the measured ones.", "threshold_shift_of_all_cells_V": {"mean": -0.701, "standard_error": 0.078, "cells": 128, "mean_from_the_stack_with_no_layer": -0.291}, "r2SCAN": {"vacuum_step_hafnia_less_silica_eV": -1.478, "slab_gap_eV": 3.947, "highest_filled_state_shares": {"Si": 0.0, "O": 0.85, "Hf": 0.0, "Gd": 0.15}, "lowest_empty_state_shares": {"Si": 0.0, "O": 0.14, "Hf": 0.86, "Gd": 0.0}, "threshold_shift_V": 0.114, "largest_force_left_eV_per_angstrom": 0.121, "dopants": {"Gd": {"effective_coordination_number": 5.17, "oxygen_bond_angstrom": 2.266, "share_of_its_oxygens_on_Si": 0.34, "share_of_its_oxygens_on_Hf": 0.4}}, "Si_O_Si_bridges": 44, "oxygens_on_one_Si": 8, "O_O_bonds": 0}, "structure_from_the_learned_potentials": {"cell_angstrom": [10.5, 10.5, 31.0], "elements": "Si O O O O Si Si O O O Si O Si O O Si Si O Si Si O O O O O O O Si O O Si O O O O O O O Si O Si Si O O Si O Si O O O O Si O O O O Si O O O Si O O Si O O Si O O Si Si Si O O O O Hf O O Hf Hf O O O O O Hf O O O O O Hf O O O Hf O O O O O O Hf O O Hf Hf Hf O O O O O Hf O O Hf Hf Hf O O Hf O O Hf O O O O Hf Hf O O Hf O Hf O Hf Hf O Hf Hf O O O Gd O Gd O O O Gd Gd Gd O Gd O Gd Gd O Gd Gd O O O Gd O O O O O O Gd", "tags": "111110100100100011010101010011010011110010011010100100100001111001011011112111211211121112121122212211112122121221111112222221212122112222122222111111111111111111111111111111", "positions_angstrom": [[7.532, 1.358, 15.438], [9.268, 5.954, 11.024], [1.252, 1.4, 11.917], [8.823, 0.754, 16.191], [6.288, 1.206, 16.458], [1.683, 9.349, 6.068], [9.083, 6.952, 9.761], [3.358, 4.165, 8.664], [4.925, 0.256, 5.825], [0.514, 5.898, 12.9], [9.61, 0.079, 6.252], [5.833, 0.377, 8.292], [4.999, 2.643, 10.998], [0.012, 7.313, 8.944], [5.95, 8.423, 5.496], [5.747, 9.278, 8.562], [7.892, 1.799, 10.09], [3.092, 6.069, 12.487], [7.364, 8.308, 6.34], [5.798, 0.347, 13.174], [2.105, 6.207, 7.911], [9.848, 2.005, 13.662], [8.967, 1.576, 6.074], [6.514, 2.589, 10.428], [4.511, 8.769, 7.617], [5.755, 8.938, 10.112], [7.072, 8.589, 7.923], [4.584, 9.181, 6.023], [10.034, 10.299, 11.942], [5.0, 1.565, 12.28], [1.116, 0.447, 8.373], [4.699, 4.153, 11.5], [8.209, 4.13, 6.764], [3.106, 8.949, 5.345], [8.689, 6.838, 13.655], [8.892, 4.332, 13.121], [8.282, 8.199, 10.477], [6.569, 9.578, 12.397], [8.014, 2.541, 6.996], [8.266, 6.064, 8.665], [9.36, 5.817, 12.62], [0.682, 6.831, 7.54], [0.907, 7.991, 6.461], [1.994, 3.714, 12.912], [7.155, 9.307, 10.881], [1.533, 2.036, 8.358], [10.088, 1.436, 12.177], [8.243, 2.182, 8.568], [1.643, 5.125, 10.492], [2.145, 10.183, 7.38], [6.48, 2.259, 6.588], [1.137, 10.281, 11.437], [10.131, 0.107, 7.81], [10.202, 5.732, 6.884], [7.055, 1.054, 13.918], [7.892, 6.78, 6.171], [8.597, 5.654, 7.115], [3.987, 2.076, 7.398], [8.492, 9.428, 5.932], [9.141, 2.185, 11.084], [1.81, 5.1, 12.166], [3.934, 6.235, 10.031], [7.688, 0.217, 10.314], [5.31, 1.259, 7.029], [0.48, 10.253, 5.374], [3.808, 2.086, 10.009], [3.064, 2.584, 8.596], [1.245, 10.286, 9.826], [5.64, 6.559, 12.327], [2.675, 5.5, 9.231], [4.455, 5.821, 11.566], [9.308, 3.375, 14.36], [3.825, 0.374, 17.713], [3.799, 2.698, 21.649], [1.971, 9.3, 23.842], [5.677, 10.48, 19.968], [7.623, 6.363, 17.821], [8.894, 0.438, 19.876], [8.97, 9.3, 23.84], [7.447, 9.488, 20.167], [2.155, 6.83, 21.514], [3.721, 8.974, 25.654], [3.71, 0.201, 21.932], [6.949, 7.918, 21.372], [0.072, 4.496, 18.269], [1.967, 1.328, 23.64], [0.386, 4.256, 20.192], [0.137, 5.762, 21.772], [3.739, 5.376, 22.007], [5.47, 4.049, 23.84], [9.028, 3.139, 19.94], [8.971, 4.052, 23.843], [5.444, 6.635, 21.584], [4.296, 8.162, 18.194], [3.72, 1.282, 25.594], [0.219, 6.534, 25.605], [3.722, 10.413, 24.124], [0.677, 2.057, 17.359], [7.221, 6.532, 25.6], [1.972, 4.052, 23.838], [7.375, 4.249, 18.071], [7.293, 0.153, 22.002], [1.999, 0.316, 14.827], [5.468, 1.422, 21.46], [0.223, 3.722, 25.653], [9.123, 6.801, 16.714], [5.47, 7.828, 25.23], [0.219, 10.415, 24.124], [7.14, 4.099, 20.113], [7.219, 3.723, 25.655], [1.888, 0.436, 19.846], [0.22, 8.976, 25.653], [8.968, 1.329, 23.643], [3.932, 7.868, 21.326], [3.744, 4.16, 20.171], [7.164, 2.657, 21.616], [5.427, 2.802, 19.711], [8.997, 1.672, 21.53], [8.763, 6.757, 21.517], [8.97, 7.829, 25.231], [8.972, 6.58, 23.646], [3.722, 6.532, 25.602], [5.47, 2.577, 25.23], [5.468, 1.328, 23.644], [0.22, 1.282, 25.596], [2.009, 1.614, 21.499], [7.218, 8.974, 25.654], [1.571, 8.34, 20.425], [5.468, 6.576, 23.646], [0.161, 9.588, 18.019], [8.97, 2.577, 25.229], [1.969, 7.83, 25.234], [0.206, 0.237, 21.935], [7.213, 5.357, 22.008], [0.221, 5.167, 24.131], [5.471, 9.299, 23.838], [3.721, 5.166, 24.129], [7.221, 1.281, 25.601], [0.22, 9.752, 19.989], [7.221, 5.164, 24.128], [1.969, 6.58, 23.649], [1.97, 2.577, 25.226], [7.222, 10.415, 24.127], [3.72, 3.723, 25.654], [4.589, 10.412, 14.12], [2.136, 9.301, 12.139], [4.766, 2.342, 17.47], [7.174, 8.952, 15.469], [9.222, 2.888, 17.555], [3.734, 4.296, 18.078], [1.996, 3.057, 19.925], [10.306, 4.049, 15.434], [3.628, 9.505, 19.798], [1.802, 3.89, 16.932], [2.613, 8.87, 14.188], [8.404, 5.855, 19.791], [1.713, 0.335, 16.964], [2.12, 5.553, 20.027], [2.933, 1.916, 13.799], [0.229, 6.37, 15.272], [8.019, 2.964, 15.322], [9.211, 9.072, 16.399], [5.397, 9.455, 16.678], [3.308, 2.644, 15.828], [4.368, 7.951, 15.312], [0.646, 8.462, 15.315], [6.476, 7.286, 14.303], [0.257, 2.798, 21.748], [7.4, 8.421, 18.385], [9.301, 8.462, 20.707], [6.222, 6.275, 16.408], [5.483, 5.461, 19.96], [2.13, 5.888, 16.106], [4.06, 6.428, 17.0]]}, "structure_after_r2SCAN": {"cell_angstrom": [10.5, 10.5, 31.0], "elements": "Si O O O O Si Si O O O Si O Si O O Si Si O Si Si O O O O O O O Si O O Si O O O O O O O Si O Si Si O O Si O Si O O O O Si O O O O Si O O O Si O O Si O O Si O O Si Si Si O O O O Hf O O Hf Hf O O O O O Hf O O O O O Hf O O O Hf O O O O O O Hf O O Hf Hf Hf O O O O O Hf O O Hf Hf Hf O O Hf O O Hf O O O O Hf Hf O O Hf O Hf O Hf Hf O Hf Hf O O O Gd O Gd O O O Gd Gd Gd O Gd O Gd Gd O Gd Gd O O O Gd O O O O O O Gd", "tags": "111110100100100011010101010011010011110010011010100100100001111001011011112111211211121112121122212211112122121221111112222221212122112222122222111111111111111111111111111111", "positions_angstrom": [[7.591, 1.439, 15.225], [9.325, 5.963, 10.955], [1.306, 1.339, 11.816], [8.887, 0.887, 15.998], [6.352, 1.294, 16.237], [1.683, 9.349, 6.068], [9.088, 6.966, 9.73], [3.358, 4.165, 8.664], [4.925, 0.256, 5.825], [0.568, 5.96, 12.842], [9.61, 0.079, 6.252], [5.833, 0.377, 8.292], [5.029, 2.601, 10.95], [0.012, 7.313, 8.944], [5.95, 8.423, 5.496], [5.747, 9.278, 8.562], [7.912, 1.785, 10.08], [3.155, 6.02, 12.459], [7.364, 8.308, 6.34], [5.863, 0.317, 13.113], [2.105, 6.207, 7.911], [9.919, 1.992, 13.574], [8.967, 1.576, 6.074], [6.551, 2.604, 10.415], [4.511, 8.769, 7.617], [5.745, 8.931, 10.107], [7.072, 8.589, 7.923], [4.584, 9.181, 6.023], [10.079, 10.252, 11.929], [5.036, 1.468, 12.176], [1.116, 0.447, 8.373], [4.68, 4.088, 11.484], [8.209, 4.13, 6.764], [3.106, 8.949, 5.345], [8.723, 6.808, 13.58], [8.993, 4.318, 12.934], [8.286, 8.198, 10.451], [6.57, 9.49, 12.385], [8.014, 2.541, 6.996], [8.266, 6.064, 8.665], [9.428, 5.832, 12.532], [0.682, 6.831, 7.54], [0.907, 7.991, 6.461], [1.927, 3.697, 12.854], [7.154, 9.281, 10.862], [1.533, 2.036, 8.358], [10.153, 1.397, 12.105], [8.243, 2.182, 8.568], [1.646, 5.14, 10.478], [2.145, 10.183, 7.38], [6.48, 2.259, 6.588], [1.164, 10.206, 11.38], [10.131, 0.107, 7.81], [10.202, 5.732, 6.884], [7.165, 1.086, 13.7], [7.892, 6.78, 6.171], [8.597, 5.654, 7.115], [3.987, 2.076, 7.398], [8.492, 9.428, 5.932], [9.205, 2.138, 11.017], [1.832, 5.104, 12.141], [3.957, 6.214, 9.996], [7.664, 0.214, 10.337], [5.31, 1.259, 7.029], [0.48, 10.253, 5.374], [3.821, 2.057, 9.983], [3.064, 2.584, 8.596], [1.237, 10.225, 9.781], [5.724, 6.497, 12.17], [2.675, 5.5, 9.231], [4.493, 5.765, 11.503], [9.355, 3.385, 14.19], [3.867, 0.515, 17.54], [3.798, 2.869, 21.368], [1.984, 9.5, 23.522], [5.718, 10.702, 19.687], [7.55, 6.51, 17.663], [8.912, 0.621, 19.575], [8.983, 9.5, 23.52], [7.458, 9.677, 19.89], [2.172, 6.992, 21.215], [3.735, 9.174, 25.335], [3.733, 0.394, 21.645], [6.959, 8.09, 21.064], [0.09, 4.666, 18.006], [1.98, 1.527, 23.32], [0.406, 4.444, 19.918], [0.153, 5.94, 21.479], [3.774, 5.544, 21.702], [5.484, 4.248, 23.52], [9.044, 3.33, 19.708], [8.984, 4.252, 23.524], [5.457, 6.821, 21.278], [4.283, 8.298, 17.963], [3.733, 1.481, 25.275], [0.233, 6.733, 25.285], [3.735, 10.613, 23.804], [0.689, 2.154, 17.216], [7.234, 6.732, 25.28], [1.985, 4.252, 23.519], [7.349, 4.374, 17.863], [7.319, 0.329, 21.704], [2.054, 0.257, 14.631], [5.49, 1.614, 21.182], [0.236, 3.922, 25.334], [9.06, 6.914, 16.605], [5.483, 8.027, 24.91], [0.233, 10.615, 23.805], [7.161, 4.266, 19.884], [7.232, 3.922, 25.336], [1.872, 0.615, 19.565], [0.233, 9.175, 25.334], [8.981, 1.528, 23.324], [3.934, 8.021, 21.058], [3.761, 4.328, 19.914], [7.194, 2.824, 21.362], [5.457, 2.997, 19.516], [9.021, 1.848, 21.234], [8.773, 6.949, 21.225], [8.983, 8.028, 24.911], [8.985, 6.779, 23.326], [3.735, 6.732, 25.282], [5.483, 2.776, 24.91], [5.481, 1.527, 23.324], [0.233, 1.482, 25.277], [2.017, 1.801, 21.197], [7.232, 9.173, 25.335], [1.553, 8.517, 20.212], [5.481, 6.775, 23.327], [0.2, 9.659, 17.801], [8.984, 2.776, 24.91], [1.983, 8.029, 24.914], [0.206, 0.426, 21.647], [7.217, 5.548, 21.711], [0.234, 5.367, 23.811], [5.485, 9.498, 23.518], [3.735, 5.365, 23.809], [7.234, 1.48, 25.281], [0.224, 9.915, 19.737], [7.234, 5.364, 23.809], [1.982, 6.779, 23.33], [1.984, 2.776, 24.906], [7.235, 10.614, 23.807], [3.734, 3.922, 25.334], [4.7, 10.467, 14.143], [2.183, 9.201, 12.007], [4.857, 2.453, 17.281], [7.19, 9.074, 15.219], [9.214, 3.002, 17.343], [3.783, 4.4, 17.847], [2.019, 3.246, 19.641], [10.308, 4.044, 15.302], [3.647, 9.691, 19.548], [1.858, 3.954, 16.725], [2.537, 8.712, 14.072], [8.449, 6.002, 19.538], [1.751, 0.432, 16.779], [2.15, 5.729, 19.724], [2.999, 1.879, 13.632], [0.15, 6.38, 15.219], [8.0, 3.052, 15.08], [9.202, 9.176, 16.19], [5.385, 9.575, 16.407], [3.327, 2.639, 15.657], [4.406, 7.97, 15.098], [0.56, 8.492, 15.112], [6.497, 7.316, 14.128], [0.284, 2.976, 21.448], [7.35, 8.585, 18.149], [9.292, 8.648, 20.424], [6.234, 6.343, 16.208], [5.516, 5.664, 19.645], [2.169, 5.986, 15.845], [4.078, 6.508, 16.818]]}, "run_times": ["melt and quench of 2 cells with the learned potential PET-MAD, 64 runs (174 atoms): 2,160 to 6,438 s each on 4 vCPUs (AMD EPYC, Intel Xeon).", "r²SCAN relaxation in VASP, 128 runs (174 atoms): 1,332 to 7,507 s each on 16 vCPUs (AMD EPYC, Intel Xeon).", "HSE06 single point in VASP, 4 runs (174 atoms): 1,498 to 1,744 s each on 16 vCPUs (AMD EPYC)."]}